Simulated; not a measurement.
{"formula": "BaLa2VO5", "space_group": "Immm", "property": "band gap", "method": {"name": "HSE06, without phonons or spin–orbit coupling", "program": "dft", "known_error": "In our tests on seven magnetic oxides of Ti or V, HSE06's gap was 0.9 to 2.2 eV wider than the measured one."}, "notes": ["Whether the gap is direct is judged in the zone of the magnetic cell, which is twice as large as the crystal's primitive cell and folds its bands.", "HSE06 can hold up moments and open a false gap in a compound that is really a metal, as many with one d electron or a mixed valence are.", "The remaining notes are on the crystal's structure and ground state.", "r²SCAN+U can choose the wrong magnetic order, or give one to a crystal that really has none."], "caution": "The crystal's structure or ground state is in some doubt; see the notes after the results.", "structure": {"cell": {"a": 3.982, "b": 6.013, "c": 11.776}, "sites": [["Ba", "2a", 0, 0, 0], ["La", "4j", 0.5, 0, 0.2957], ["V", "2c", 0.5, 0.5, 0], ["O", "2d", 0.5, 0, 0.5], ["O", "8l", 0, 0.2391, 0.3593]], "relaxed_in": "r²SCAN+U (U = 1 eV on V)", "starting_structure": "a calculated one from the Open Quantum Materials Database"}, "values": {"band_gap_eV": 0.99, "gap_type": "indirect", "least_direct_gap_eV": 1.07, "sizes_of_the_largest_moments_within_atomic_spheres_μB": {"V": 1.97}}, "ground_state": {"method": "r²SCAN+U", "program": "dft", "energy_above_hull_meV_per_atom": 24, "band_gap_eV": 0.31, "magnetic_order": "antiferromagnetic"}, "notes_on_the_results": {"notes": ["The remaining notes are on the crystal's structure and ground state.", "The lowest calculated mixture of competing phases rests on the fitted energy of V, with which that metal's compounds are usually off by 0.1 eV for each of its atoms, and seldom by over 0.3. Alloys and other metal-rich compounds of V are left out in r²SCAN+U, and one of them might lower the mixture."]}, "run_times": {"this_property": ["HSE06 single point with band energies (18 atoms, 3×3×3 k-mesh, bands at 5 k-points, spin-polarised): 32 s on 16 vCPUs (AMD EPYC).", "PBEsol+U single point (18 atoms, 8 k-points, spin-polarised): 9 s on 4 vCPUs (AMD EPYC).", "HSE06 single point (18 atoms, 3×3×3 k-mesh, spin-polarised): 28 s on 16 vCPUs (AMD EPYC).", "Together these used 17 vCPU-minutes."]}}